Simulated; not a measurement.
{"formula": "CdAl2Te4", "space_group": "I-4", "property": "electronic permittivity and Born charges", "method": {"name": "HSE06 perturbation theory, with the ions held, on the structure from r²SCAN+rVV10", "program": "dft", "known_error": "In our tests of HSE06 on 19 crystals without moments, the electronic permittivity was typically 2% from the measured one, and at worst 35% too low."}, "notes": ["Those differ slightly, which adds to the error of any difference between the runs, and can by itself fail a check.", "The indices and the reflectance, at normal incidence, hold well below the gap and above the vibrations, and the polarisability is by Clausius and Mossotti's relation. A single permittivity is a mean over directions, and the single index and the reflectance follow from the mean electronic permittivity. The principal indices are listed lowest first, and the birefringence is their spread.", "Tensors have x along a and y in the plane of a and b, and a Born tensor is that of the atom at its site's listed position, with a row for each direction of the field. An element's sites are numbered in the structure's order.", "The structure's stability wasn't tested in HSE06.", "The values leave out spin–orbit coupling.", "The remaining notes are on the crystal's structure and ground state.", "The gap in r²SCAN+rVV10 is typically 20 to 30% too narrow, by our tests.", "With spin–orbit coupling a gap in r²SCAN+rVV10 is usually too narrow, so it needn't be nearer the real one than the gap without."], "values": {"electronic_permittivity": 6.97, "refractive_index": 2.64, "principal_refractive_indices": [2.638, 2.638, 2.641], "birefringence": 0.002, "reflectance_below_the_gap": 0.203, "electronic_polarisability_Å3_per_formula_unit": 35.9, "electronic_permittivity_tensor": [[6.96, 0, 0], [0, 6.96, 0], [0, 0, 6.97]], "born_charges_e": [{"site": "Cd", "mean": 2.2, "tensor": [[2.32, -0.27, 0], [0.27, 2.32, 0], [0, 0, 1.97]]}, {"site": "Al1", "mean": 2.43, "tensor": [[2.43, 0.52, 0], [-0.52, 2.43, 0], [0, 0, 2.43]]}, {"site": "Al2", "mean": 2.41, "tensor": [[2.28, -0.09, 0], [0.09, 2.28, 0], [0, 0, 2.67]]}, {"site": "Te", "mean": -1.76, "tensor": [[-1.89, -0.44, -0.47], [-0.36, -1.62, 0.32], [-0.45, 0.44, -1.77]]}]}, "structure": {"cell": {"a": 6.193, "c": 11.782}, "sites": [["Cd", "2a", 0, 0, 0], ["Al", "2b", 0, 0, 0.5], ["Al", "2c", 0, 0.5, 0.25], ["Te", "8g", 0.2261, 0.2455, 0.6378]], "relaxed_in": "r²SCAN+rVV10", "starting_structure": "a calculated one from the Materials Project"}, "ground_state": {"method": "r²SCAN+rVV10", "program": "dft", "energy_above_hull_meV_per_atom": 0, "magnetic_order": "none"}, "notes_on_the_results": {"notes": ["The field's first k-mesh was too coarse, so HSE06's response is from a finer one."]}, "run_times": {"this_property": ["HSE06 single point (7 atoms, 16 k-points): 9 s on 16 vCPUs (AMD EPYC).", "HSE06 DFPT permittivity and Born charges with their ground state (7 atoms, 16 k-points): 5.0 min on 16 vCPUs (AMD EPYC).", "r²SCAN DFPT permittivity and Born charges with their ground state (7 atoms, 16 k-points): 54 s on 4 vCPUs (AMD EPYC).", "r²SCAN DFPT permittivity and Born charges with their ground state (7 atoms, 75 k-points, 7×7×7 k-mesh for the density and further k-points of its own for the field's response): 80 s on 4 vCPUs (AMD EPYC 9R45).", "HSE06 DFPT permittivity and Born charges with their ground state (7 atoms, 75 k-points, further k-points of its own for the field's response): 45 s on 32 vCPUs (AMD EPYC).", "Together these used 1.9 vCPU-hours."]}}